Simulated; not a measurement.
{"formula": "Y2ScAg", "space_group": "P4/mmm", "property": "magnetic ground state among collinear orders", "method": {"name": "r²SCAN", "program": "dft", "known_error": "On metals with no moment on V to Ni or in an f shell in our tests, it told rightly whether a magnet has a net moment or is an antiferromagnet in 4 of 7, gave moments to 7 of 18 that have no magnetic order, and made weak magnets' moments several times too large. Its competing phases and elements may have used any of our builds. Put on one zero, their energies agreed within 0.13 meV per atom in nine of ten, but about one magnetic run in fifty ended in another state."}, "notes": ["The moments are spins alone, and a site's is that within a sphere whose radius is about 0.4 of its atom's shortest bond.", "The polarisation is averaged over about 0.1 eV.", "r²SCAN can give a metal moments that are too large, or that the real one lacks, and can choose the wrong order."], "caution": "Some of these results are doubtful; see the notes after them.", "structure": {"cell": {"a": 3.565, "c": 8.446}, "sites": [["Y", "2g", 0, 0, 0.2805], ["Sc", "1c", 0.5, 0.5, 0], ["Ag", "1d", 0.5, 0.5, 0.5]], "relaxed_in": "r²SCAN", "starting_structure": "a calculated one from the Alexandria database"}, "values": {"magnetic_order": "ferromagnetic", "kind_of_order_is_decided_in_this_method": true, "net_moment_μB_per_formula_unit": 2.33, "magnetisation_T": 0.25, "site_moments_μB": {"Y": 0.26, "Sc": 0.84}, "spin_polarisation_at_fermi_level_percent": 33, "list_of_orders": [{"order": "parallel spins", "energy_meV_per_magnetic_atom": 0}, {"order": "spins opposed in none of the Sc–Sc pairs at 3.56 Å, none at 5.04 Å and half at 8.46 Å", "energy_meV_per_magnetic_atom": 27}, {"order": "spins opposed in none of the Sc–Sc pairs at 3.56 Å, none at 5.04 Å and all at 8.46 Å", "energy_meV_per_magnetic_atom": 50}, {"order": "spins opposed in half of the Sc–Sc pairs at 3.56 Å, half at 5.04 Å and all at 8.46 Å (0.5 μB on Sc)", "energy_meV_per_magnetic_atom": 103}]}, "ground_state": {"method": "r²SCAN", "program": "dft", "energy_above_hull_meV_per_atom": 58}, "notes_on_the_results": {"notes": ["By their coarse meshes of k-points, the list's energies can be several meV off.", "This is the lowest state found from nine collinear starts. The list's distances and energies, per Sc, are from rougher runs with fewer k-points, on the structure relaxed from parallel spins. With the two compared states relaxed and with the full k-points, the best other state of short period (spins opposed in none of the pairs at 3.56 Å, none at 5.04 Å and all at 8.46 Å) lies 43 meV per Sc higher. An order that turns over less often, as with two layers up and two down, or unevenly, as with one spin in four, lies closer to parallel spins, at +24 meV per Sc with the full k-points, but isn't counted as the best other state. The list leaves out further states, from +112 up."]}}